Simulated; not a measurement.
{"material": "amorphous SiO₂/largely crystalline HfO₂ with an oxide layer of 75% C and 25% Lu", "family": "dipole layers between amorphous silica and largely crystalline hafnia", "design": {"dopant": "Lu", "codopant": "C", "share": 75}, "added_cations_1e14_per_cm2": {"C": 5.44, "Lu": 1.81}, "method": "Learned potentials made this structure. NEP89 quenched the two films, and PET-MAD relaxed them, and then, with every mass set to 25 u, melted the middle of the stack at 5000 K, held it at 3200 K for 4.5 ps, cooled it to 1400 K in 9 ps and then to 100 K, and relaxed it. r²SCAN at 500 eV (PAW, Γ point, dipole correction) then relaxed it for up to 12 steps, towards 0.12 eV/Å. Atoms tagged 0 stayed where the potentials put them, and those tagged 2 moved as one body. The undoped stacks' and crystalline oxides' values were calculated beforehand in the DFT code, with the same PAW files. A threshold shift is the vacuum step of a blank, which is the same stack with a layer of HfO₂, less this stack's. In trials with C alone, no chain of bonds joined the silica to the hafnia in 12 of 16 cells. The shift of such a cell is that of two separate faces with the oxide between them, and not of a bonded gate stack. About half of the carbon was free CO₂.", "check_against_measurements": "This method missed its check: for six elements, differences between mean shifts were 0.32 V off, where 0.25 was allowed and predicting no change gives 0.44. That supports a large change's direction, and not its size. The other quantities are unchecked. No measured shift was compared for C. No measured shift was compared for Lu.", "limits": "There is no silicon channel, gate metal or fixed charge, and the layer was put at the interface by hand. The potentials have no explicit long-range electrostatics. PET-MAD's energies favour large dipoles more than r²SCAN's do, so it probably exaggerates differences between layers. The slab's free faces can set its gap. The melt's height is fixed by an assumed volume for each oxide, which the added thickness mostly repeats.", "note": "This is one small glass. Its step scatters from glass to glass by 0.6 to 1.2 V, depending on the layer, so only the mean of many is a prediction. A state's shares are as the DFT code divides it among the atoms, and another division would give other shares.", "zero_of_the_shifts": "The blank only adds HfO₂ to HfO₂, which should shift nothing, yet its vacuum step lies 0.26 ± 0.05 V from that of the stack with no layer, for an unknown cause. So the zero of these shifts is unsure by about that much, and those from the blank were mostly more negative than the measured ones.", "threshold_shift_of_all_cells_V": {"mean": -0.466, "standard_error": 0.112, "cells": 119, "mean_from_the_stack_with_no_layer": -0.196}, "r2SCAN": {"vacuum_step_hafnia_less_silica_eV": -0.144, "slab_gap_eV": 3.528, "highest_filled_state_shares": {"O": 0.94, "Si": 0.0, "Hf": 0.06, "C": 0.0, "Lu": 0.0}, "lowest_empty_state_shares": {"O": 0.5, "Si": 0.0, "Hf": 0.5, "C": 0.0, "Lu": 0.0}, "threshold_shift_V": -1.531, "largest_force_left_eV_per_angstrom": 0.266, "dopants": {"C": {"effective_coordination_number": 2.61, "oxygen_bond_angstrom": 1.24, "share_of_its_oxygens_on_Si": 0.12, "share_of_its_oxygens_on_Hf": 0.31}, "Lu": {"effective_coordination_number": 4.9, "oxygen_bond_angstrom": 2.165, "share_of_its_oxygens_on_Si": 0.09, "share_of_its_oxygens_on_Hf": 0.36}}, "Si_O_Si_bridges": 46, "oxygens_on_one_Si": 4, "O_O_bonds": 0}, "structure_from_the_learned_potentials": {"cell_angstrom": [10.5, 10.5, 30.0], "elements": "O O O Si O O O Si Si Si O O O O Si O O O O O O O O O O Si Si O O O Si Si O Si O O Si O O O Si Si Si O Si O O Si O O O O O O O O Si O Si O O Si Si O Si O Si Si O Si O O O Hf O O Hf O O Hf O O O Hf O O Hf Hf Hf O O Hf Hf O O O Hf Hf O O O O O O O Hf O Hf Hf Hf O O O O O O O Hf O O Hf O O Hf O Hf O O O Hf Hf O Hf O O O O O O O O Hf Hf O O C O C O O Lu C O O O Lu O O O O O C O C O C O", "tags": "10011101101011011000001010011010111000100000101001110010001011000011011122122111111212222111221121222212211112121222111122112111111121211222212111111111111111111111111", "positions_angstrom": [[8.324, 10.457, 12.015], [8.244, 7.063, 5.1], [1.873, 1.411, 6.919], [2.306, 5.022, 11.124], [3.109, 5.57, 12.374], [2.192, 6.264, 10.126], [1.326, 9.439, 7.188], [7.193, 6.389, 10.733], [9.758, 2.627, 9.486], [7.905, 9.722, 8.395], [7.061, 2.401, 12.197], [9.821, 8.393, 6.378], [8.105, 7.687, 11.216], [0.904, 4.459, 11.803], [4.308, 3.884, 6.308], [1.866, 2.265, 12.725], [5.558, 3.462, 10.265], [9.495, 9.501, 8.725], [7.973, 9.884, 5.184], [5.726, 4.216, 5.585], [7.394, 2.097, 5.452], [3.8, 10.243, 7.413], [9.689, 2.308, 12.501], [7.485, 3.846, 7.501], [7.462, 6.003, 9.194], [7.238, 3.66, 5.888], [0.405, 1.994, 6.668], [0.598, 2.366, 10.363], [7.367, 4.991, 11.573], [1.698, 5.361, 7.655], [5.088, 7.828, 12.109], [2.68, 9.256, 8.036], [3.03, 3.862, 10.276], [2.444, 9.335, 11.197], [8.566, 1.781, 10.169], [7.784, 0.582, 7.514], [1.443, 4.853, 6.124], [3.001, 4.612, 5.614], [5.257, 4.181, 12.883], [8.394, 4.509, 5.11], [8.338, 4.94, 8.359], [3.43, 1.327, 7.308], [1.965, 6.646, 8.594], [0.536, 7.417, 8.651], [7.478, 9.224, 11.327], [4.382, 4.26, 7.912], [9.326, 4.185, 9.405], [0.031, 8.687, 7.781], [7.431, 8.528, 7.356], [2.388, 9.61, 9.609], [3.72, 8.443, 11.558], [6.165, 9.034, 12.257], [0.649, 3.451, 6.031], [0.347, 5.81, 5.321], [7.108, 9.689, 9.798], [4.195, 2.248, 6.221], [9.213, 5.822, 5.636], [9.158, 5.789, 7.263], [6.291, 3.753, 11.71], [9.852, 1.128, 5.788], [1.155, 8.803, 11.948], [0.581, 2.876, 11.883], [8.248, 0.815, 5.96], [3.086, 7.684, 7.975], [8.273, 8.459, 5.941], [10.147, 2.132, 8.064], [4.291, 5.365, 13.442], [4.233, 3.381, 9.3], [3.798, 1.894, 8.781], [8.388, 1.575, 11.773], [5.01, 6.851, 13.435], [5.647, 6.852, 10.913], [9.252, 1.019, 22.624], [5.329, 9.856, 23.325], [3.861, 9.128, 18.694], [4.055, 2.713, 24.523], [5.528, 6.176, 23.013], [0.567, 0.891, 18.502], [9.531, 7.879, 22.084], [1.391, 2.661, 18.791], [8.232, 2.056, 19.979], [3.031, 1.467, 19.324], [3.02, 9.38, 21.096], [2.948, 7.739, 24.269], [5.869, 0.862, 18.763], [1.16, 4.389, 22.83], [5.422, 2.643, 22.982], [7.882, 0.976, 24.161], [0.49, 6.386, 22.812], [5.492, 2.384, 20.866], [0.468, 2.729, 20.817], [2.913, 7.78, 17.523], [2.708, 4.392, 24.132], [3.509, 9.694, 24.718], [9.082, 3.874, 22.329], [7.214, 6.931, 21.975], [0.09, 2.587, 23.09], [6.885, 0.673, 20.428], [6.127, 8.125, 23.814], [6.977, 5.964, 24.51], [3.914, 4.296, 22.487], [6.442, 4.362, 22.606], [3.609, 4.985, 14.836], [8.842, 9.498, 24.123], [1.254, 8.334, 23.36], [9.867, 9.766, 18.75], [4.988, 3.637, 17.134], [2.219, 10.143, 19.563], [3.095, 5.28, 20.735], [8.103, 7.598, 23.684], [8.245, 9.644, 19.985], [9.251, 2.646, 24.642], [4.029, 9.422, 14.13], [1.577, 2.722, 24.695], [1.678, 6.148, 24.574], [1.232, 0.73, 23.154], [1.601, 6.096, 17.209], [8.039, 7.5, 20.243], [10.087, 4.531, 14.601], [3.154, 4.018, 19.26], [10.339, 9.826, 22.561], [3.982, 7.766, 22.611], [8.985, 5.714, 20.048], [4.806, 2.458, 19.07], [6.266, 0.033, 24.9], [3.13, 4.722, 16.722], [1.256, 8.856, 18.205], [4.276, 6.295, 17.342], [5.839, 9.444, 21.259], [4.488, 8.21, 20.451], [0.464, 6.275, 19.004], [9.566, 7.72, 18.765], [8.014, 4.29, 24.008], [4.819, 6.194, 20.909], [6.545, 0.915, 22.596], [1.102, 5.997, 20.936], [2.688, 0.43, 11.818], [6.776, 2.729, 24.491], [9.407, 6.022, 24.02], [3.932, 0.917, 22.647], [4.133, 6.004, 24.532], [9.255, 3.676, 20.32], [2.807, 1.113, 24.293], [0.125, 4.291, 18.772], [8.553, 1.465, 14.956], [3.798, 8.848, 15.168], [9.636, 8.897, 14.966], [8.814, 8.915, 15.952], [0.568, 6.514, 13.932], [2.718, 6.876, 19.444], [6.185, 7.25, 17.068], [6.093, 4.283, 17.563], [7.866, 8.082, 16.007], [8.986, 9.795, 16.886], [2.075, 3.099, 16.983], [0.962, 8.816, 13.997], [2.53, 8.397, 15.458], [6.672, 5.141, 16.849], [6.447, 3.935, 18.725], [6.403, 7.589, 19.107], [9.235, 2.619, 16.845], [8.898, 2.038, 15.9], [0.377, 9.853, 20.608], [0.065, 5.518, 14.265], [1.59, 0.365, 13.794], [2.049, 0.957, 12.809], [4.602, 8.583, 16.153]]}, "structure_after_r2SCAN": {"cell_angstrom": [10.5, 10.5, 30.0], "elements": "O O O Si O O O Si Si Si O O O O Si O O O O O O O O O O Si Si O O O Si Si O Si O O Si O O O Si Si Si O Si O O Si O O O O O O O O Si O Si O O Si Si O Si O Si Si O Si O O O Hf O O Hf O O Hf O O O Hf O O Hf Hf Hf O O Hf Hf O O O Hf Hf O O O O O O O Hf O Hf Hf Hf O O O O O O O Hf O O Hf O O Hf O Hf O O O Hf Hf O Hf O O O O O O O O Hf Hf O O C O C O O Lu C O O O Lu O O O O O C O C O C O", "tags": "10011101101011011000001010011010111000100000101001110010001011000011011122122111111212222111221121222212211112121222111122112111111121211222212111111111111111111111111", "positions_angstrom": [[8.343, 10.465, 11.996], [8.244, 7.063, 5.1], [1.873, 1.411, 6.919], [2.313, 5.024, 11.148], [3.083, 5.551, 12.435], [2.207, 6.252, 10.123], [1.326, 9.439, 7.188], [7.22, 6.397, 10.716], [9.761, 2.631, 9.487], [7.905, 9.722, 8.395], [7.056, 2.404, 12.176], [9.821, 8.393, 6.378], [8.129, 7.693, 11.193], [0.899, 4.467, 11.798], [4.308, 3.884, 6.308], [1.858, 2.262, 12.707], [5.589, 3.46, 10.224], [9.495, 9.501, 8.725], [7.973, 9.884, 5.184], [5.726, 4.216, 5.585], [7.394, 2.097, 5.452], [3.8, 10.243, 7.413], [9.675, 2.323, 12.506], [7.485, 3.846, 7.501], [7.468, 6.015, 9.173], [7.238, 3.66, 5.888], [0.405, 1.994, 6.668], [0.592, 2.378, 10.37], [7.39, 4.991, 11.536], [1.698, 5.361, 7.655], [5.121, 7.839, 12.067], [2.68, 9.256, 8.036], [3.062, 3.872, 10.304], [2.457, 9.321, 11.192], [8.569, 1.789, 10.164], [7.784, 0.582, 7.514], [1.443, 4.853, 6.124], [3.001, 4.612, 5.614], [5.266, 4.198, 12.821], [8.394, 4.509, 5.11], [8.338, 4.94, 8.359], [3.43, 1.327, 7.308], [1.965, 6.646, 8.594], [0.536, 7.417, 8.651], [7.505, 9.227, 11.324], [4.382, 4.26, 7.912], [9.332, 4.19, 9.394], [0.031, 8.687, 7.781], [7.431, 8.528, 7.356], [2.354, 9.609, 9.602], [3.8, 8.497, 11.47], [6.202, 9.033, 12.262], [0.649, 3.451, 6.031], [0.347, 5.81, 5.321], [7.11, 9.688, 9.795], [4.195, 2.248, 6.221], [9.213, 5.822, 5.636], [9.158, 5.789, 7.263], [6.31, 3.76, 11.673], [9.852, 1.128, 5.788], [1.259, 8.695, 12.008], [0.573, 2.886, 11.894], [8.248, 0.815, 5.96], [3.086, 7.684, 7.975], [8.273, 8.459, 5.941], [10.147, 2.132, 8.064], [4.333, 5.372, 13.445], [4.24, 3.38, 9.305], [3.798, 1.894, 8.781], [8.388, 1.581, 11.77], [5.027, 6.863, 13.377], [5.676, 6.864, 10.87], [9.926, 1.003, 22.792], [6.002, 9.84, 23.493], [4.528, 9.092, 18.788], [4.728, 2.697, 24.69], [6.201, 6.16, 23.18], [1.185, 0.916, 18.658], [10.212, 7.855, 22.242], [2.026, 2.648, 18.978], [8.871, 1.974, 20.137], [3.691, 1.478, 19.469], [3.702, 9.384, 21.228], [3.621, 7.723, 24.437], [6.503, 0.867, 18.895], [1.834, 4.373, 22.997], [6.095, 2.627, 23.15], [8.555, 0.96, 24.328], [1.164, 6.369, 22.98], [6.137, 2.366, 21.007], [1.104, 2.711, 20.99], [3.393, 7.748, 17.783], [3.381, 4.376, 24.3], [4.182, 9.678, 24.885], [9.747, 3.859, 22.498], [7.892, 6.916, 22.143], [0.763, 2.571, 23.257], [7.477, 0.634, 20.596], [6.801, 8.108, 23.982], [7.65, 5.948, 24.677], [4.588, 4.28, 22.654], [7.116, 4.346, 22.773], [3.812, 4.988, 14.897], [9.515, 9.481, 24.29], [1.927, 8.318, 23.527], [10.494, 9.796, 18.963], [5.591, 3.757, 17.252], [2.89, 10.16, 19.731], [3.773, 5.27, 20.917], [8.776, 7.582, 23.852], [8.876, 9.624, 20.202], [9.924, 2.63, 24.81], [3.716, 9.249, 14.158], [2.25, 2.706, 24.862], [2.352, 6.132, 24.741], [1.905, 0.714, 23.322], [2.152, 5.999, 17.555], [8.63, 7.508, 20.406], [10.639, 4.274, 14.826], [3.796, 4.03, 19.427], [11.013, 9.81, 22.728], [4.655, 7.75, 22.778], [9.548, 5.66, 20.184], [5.468, 2.472, 19.213], [6.939, 0.017, 25.068], [3.666, 4.715, 16.859], [1.856, 8.909, 18.405], [4.796, 6.356, 17.328], [6.485, 9.417, 21.422], [5.131, 8.154, 20.59], [0.893, 6.134, 19.223], [10.185, 7.733, 18.979], [8.688, 4.274, 24.175], [5.516, 6.146, 21.098], [7.218, 0.899, 22.763], [1.728, 5.97, 21.055], [2.65, 0.412, 11.816], [7.449, 2.713, 24.658], [10.08, 6.006, 24.188], [4.605, 0.901, 22.814], [4.806, 5.988, 24.699], [9.853, 3.592, 20.502], [3.481, 1.096, 24.461], [0.616, 4.16, 18.899], [8.16, 1.129, 15.04], [3.853, 8.699, 15.27], [10.105, 8.924, 15.17], [9.284, 9.02, 16.146], [0.79, 6.408, 14.197], [3.52, 6.903, 19.692], [6.608, 7.436, 17.246], [6.671, 4.412, 17.728], [8.232, 8.315, 16.158], [9.545, 9.84, 17.105], [2.681, 3.077, 17.154], [1.376, 8.719, 14.1], [2.763, 8.054, 15.725], [7.227, 5.339, 17.077], [7.048, 3.994, 18.863], [6.979, 7.619, 19.28], [8.878, 2.412, 16.84], [8.523, 1.763, 15.946], [1.04, 9.892, 20.777], [0.468, 5.334, 14.52], [1.519, 0.374, 13.778], [2.002, 0.944, 12.803], [4.849, 8.708, 16.053]]}, "run_times": ["melt and quench of 2 cells with the learned potential PET-MAD, 64 runs (167 atoms): 2,391 to 5,762 s each on 4 vCPUs (AMD EPYC, Intel Xeon).", "r²SCAN relaxation, 122 runs (167 atoms): 195 to 1,183 s each on 16 vCPUs (AMD EPYC, Intel Xeon).", "HSE06 single point, 4 runs (167 atoms): 502 to 599 s each on 16 vCPUs (AMD EPYC).", "r²SCAN relaxation (167 atoms): 534 s on 16 vCPUs (AMD EPYC)."]}